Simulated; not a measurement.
{"formula": "In2F3", "space_group": "C2/m", "property": "surface energy and band edges", "of": {"face": "(1 1 0)", "termination": "F, with In at 0.70 Å beneath it as cut"}, "method": {"name": "r²SCAN on a slab, with HSE06 for the band edges that are marked so", "program": "dft", "known_error": "In our tests on ten faces, ionisation energies were on average 0.4 eV off in HSE06 and 0.8 in r²SCAN, and up to 1.1 and 1.7 too low (MgO), and seven faces' affinities 0.3 and 0.4 eV off on average, and up to 0.9 and 1.2; the surface energy is untested."}, "notes": ["The cut breaks 9.1 In–F (2.19 to 2.55 Å) bonds per nm², for the two new faces together.", "The slab is bare and stoichiometric. A learned potential (PET-OMat) chose its cut and starting positions, from which r²SCAN relaxed it, with its middle held. A reconstruction may have been missed.", "The remaining notes are on the crystal's structure and ground state.", "The gap of a halide in r²SCAN is typically 25 to 35% too narrow, by our tests."], "values": {"surface_energy_J_per_m2": 0.23, "ionisation_energy_eV": 4.96, "electron_affinity_eV": 3.68, "ionisation_energy_hse06_eV": 5.12, "electron_affinity_hse06_eV": 3.4, "gap_at_face_eV": 1.28, "tensile_surface_stress_averaged_over_directions_N_per_m": 0.3, "outer_atoms_move_out_from_slab_middle_A": {"F": -0.17}}, "structure": {"cell": {"a": 15.227, "b": 4.276, "c": 5.999, "beta": 112.8}, "sites": [["In", "4i", 0.0349, 0, 0.2507], ["In", "4i", 0.2676, 0, 0.7979], ["F", "4i", 0.0874, 0, 0.6434], ["F", "4i", 0.1932, 0, 0.377], ["F", "4i", 0.438, 0, 0.6792]], "relaxed_in": "r²SCAN", "starting_structure": "a calculated one from the Alexandria database", "slab": {"atoms": 50, "thickness_A": 20.5, "surface_cell": {"a": 6.0, "b": 7.95, "gamma": 67.4}}}, "ground_state": {"method": "r²SCAN", "program": "dft", "energy_above_hull_meV_per_atom": 1, "magnetic_order": "none"}, "run_times": {"this_property": ["The learned potential PET-OMat, first guess at the structure, which DFT may not use (10 atoms): 12 s on 4 vCPUs (AMD EPYC).", "The learned potential PET-OMat, screening and relaxations of candidate slabs, 3 runs (at most 128 atoms): from 73 s (1 face) to 7.2 min (14 faces) on 16 vCPUs (AMD EPYC), summing to 9.7 min.", "r²SCAN relaxation in a fixed cell, 6 runs (cell with vacuum): from 7 s (20 atoms, 12 k-points, 9 steps) to 33 s (50 atoms, 9 k-points, 6 steps) on 16 vCPUs (AMD EPYC), summing to 89 s.", "r²SCAN single point, 5 runs (cell with vacuum): from 5 s (20 atoms, 20 k-points) to 28 s (50 atoms, 12 k-points) on 16 vCPUs, summing to 56 s.", "r²SCAN single point, 7 runs: from 11 s (10 atoms, 80 k-points) to 43 s (30 atoms, 6 k-points, cell with vacuum) on 4 vCPUs (Intel Xeon), summing to 2.7 min.", "r²SCAN single point with band energies, 3 runs (cell with vacuum): from 28 s (50 atoms, 12 k-points, bands at 29 k-points) to 63 s (30 atoms, 20 k-points, bands at 46 k-points) on 16 vCPUs, summing to 2.4 min.", "r²SCAN single point with band energies, 2 runs (10 atoms, bands at 1 k-point): 6 s (48 k-points) and 8 s (100 k-points) on 4 vCPUs (Intel Xeon).", "HSE06 single point with band energies (10 atoms, 100 k-points, bands at 3 k-points): 22 s on 16 vCPUs (AMD EPYC).", "HSE06 single point, 3 runs (cell with vacuum): from 13 s (20 atoms, 9 k-points) to 67 s (30 atoms, 9 k-points) on 16 vCPUs, summing to 1.8 min.", "Together these used 4.6 vCPU-hours.", "These runs were for 3 cuts of its faces together."]}}